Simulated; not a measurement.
{"formula": "Ca2YTcO6", "space_group": "P2_1/c", "property": "magnetic ordering temperature, exchange couplings and magnons", "method": {"name": "r²SCAN fit to collinear orders' energies, with a classical Monte Carlo", "program": "The DFT code and UppASD 6.0.2", "known_error": "On insulators in our tests, it came within a quarter of the measured ordering temperature for 8 of 17, and was mostly too high."}, "notes": ["The couplings are from the energies of collinear orders, with the relaxed crystal held. 17 runs were made, in cells of up to 40 atoms. The k-meshes have 36 to 72 points.", "The Curie–Weiss temperature is much rougher than an ordering temperature, and can have the wrong sign where couplings compete.", "A coupling's neighbours are the number of such pairs that an atom of its first site has, on average.", "With the same couplings, quantum spins S would have mean-field and Curie–Weiss temperatures (S + 1)/S times as large as these classical ones.", "The remaining notes are on the crystal's structure and ground state.", "r²SCAN can choose the wrong magnetic order, or give one to a crystal that really has none."], "caution": "Some of these results are doubtful; see the notes after them.", "structure": {"cell": {"a": 5.562, "b": 5.778, "c": 9.705, "beta": 124.91}, "sites": [["Ca", "4e", 0.2669, 0.0561, 0.7474], ["Y", "2a", 0, 0, 0], ["Tc", "2d", 0.5, 0, 0.5], ["O", "4e", 0.1595, 0.0417, 0.2692], ["O", "4e", 0.2717, 0.6898, 0.0584], ["O", "4e", 0.3849, 0.2207, 0.0627]], "relaxed_in": "r²SCAN", "starting_structure": "a calculated one from the Alexandria database"}, "values": {"curie_temperature_K": 50, "mean_field_temperature_K": 92, "curie_weiss_temperature_K": 92, "model_keeps_the_order": true, "magnon_bandwidth_meV": 74, "spin_wave_stiffness_meV_Å2": 41, "exchange_stiffness_pJ_per_m": 0.25, "mean_spins_with_what_they_induce_μB": {"Tc": 2.0}, "chief_couplings": [{"pair": "Tc–Tc", "distance_Å": 5.56, "neighbours": 2, "J_meV": -1.35}, {"pair": "Tc–Tc", "distance_Å": 5.65, "neighbours": 4, "J_meV": 6.28}, {"pair": "Tc–Tc", "distance_Å": 5.65, "neighbours": 4, "J_meV": 2.93}, {"pair": "Tc–Tc", "distance_Å": 5.78, "neighbours": 2, "J_meV": -1.64}, {"pair": "Tc–Tc", "distance_Å": 7.96, "neighbours": 2, "J_meV": -1.58}, {"pair": "Tc–Tc", "distance_Å": 8.02, "neighbours": 2, "J_meV": -1.98}]}, "ground_state": {"method": "r²SCAN", "program": "dft", "energy_above_hull_meV_per_atom": 25, "magnetic_order": "ferromagnetic"}, "notes_on_the_results": {"notes": ["They are fitted to E = −Σ J e·e over pairs of unit vectors, so a positive J favours parallel spins. There are 6 couplings, out to 8.0 Å, which take in those of longer bonds. The fit has no separate term for one bond within that reach, at 8.02 Å, so its coupling is either missing or taken in by others. The fit misses the energies by 1.2 meV per spin, where those energies span 38 meV per spin. So large a misfit could hide weak couplings that matter, so the results are rough.", "All of one atom's couplings add up to: Tc +23.7 meV.", "In the model this order is stable against every small turn, so no spiral, canting or other order lies lower.", "Couplings that oppose this order cancel 36% of those that favour it. The Monte Carlo's figure is sensitive to errors in that share.", "The magnons are from linear spin-wave theory without anisotropy. Their stiffness is the geometric mean of three principal values that run from 9.2 to 220 meV Å².", "The remaining notes are on the crystal's structure and ground state.", "Without a U, the gap in r²SCAN of a compound with moments on an open d shell can be several times too narrow."]}, "run_times": {"this_property": ["r²SCAN single point, 17 runs (spin-polarised): from 14 s (40 atoms, 36 k-points) to 60 s (40 atoms, 40 k-points) on 16 vCPUs (Intel Xeon), summing to 10 min.", "UppASD, classical Heisenberg Monte Carlo temperature scan with the model's ground state and spin waves (2 spins and 16 couplings per cell, supercells of some thousands of spins): 22 s on 16 vCPUs (AMD EPYC).", "Together these used 2.9 vCPU-hours."]}}